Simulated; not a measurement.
{"formula": "Co2Rh3Pt3", "space_group": "Pmmm", "property": "electric field gradients and quadrupole couplings", "method": {"name": "r²SCAN", "program": "dft", "known_error": "These runs use the DFT code's usual PAW data, as the ground state did."}, "notes": ["The gradients are for atoms at rest. Vzz is the tensor's principal value of largest size. A coupling is the size of eQVzz/h, for the isotope's tabulated quadrupole moment Q (Stone, IAEA, INDC(NDS)-0833, 2021). A site's number counts its element's sites in the structure's order.", "Spin–orbit coupling is left out, which can move the gradients at and beside Pt. In our tests it moved some heavy elements' by next to nothing, and Bi's in Bi₂Se₃ by over half.", "The gradients are those of the magnetic state, whose order, uneven filling of the orbitals or slight distortion can give a site a gradient or an asymmetry that the structure's symmetry forbids. Where it makes a site's atoms differ, the largest is given. An NQR line leaves out the hyperfine field of that order, which would split it.", "The remaining notes are on the crystal's structure and ground state.", "r²SCAN puts the magnetic metals Cr, Fe and Co too low in energy beside many of their compounds, so one that has been made can seem unstable, most of all where that element is among its competing phases.", "r²SCAN can give a metal moments that are too large, or that the real one lacks, and can choose the wrong order."], "caution": "Some of these results are doubtful; see the notes after them.", "values": {"sites": {"Co": {"Vzz_1e21_V_per_m2": 4.64, "asymmetry": 0.17, "isotope": "59Co", "quadrupole_coupling_size_MHz": 47.1, "highest_NQR_line_MHz": 10.1}, "Rh1": {"Vzz_1e21_V_per_m2": 1.23, "asymmetry": 0.19}, "Rh2": {"Vzz_1e21_V_per_m2": -1.62, "asymmetry": 0.03}, "Rh3": {"Vzz_1e21_V_per_m2": 1.37, "asymmetry": 0.24}, "Pt1": {"Vzz_1e21_V_per_m2": -5.05, "asymmetry": 0.29, "Vzz_axis": "along a"}, "Pt2": {"Vzz_1e21_V_per_m2": -3.0, "asymmetry": 0.12, "Vzz_axis": "along c"}}}, "structure": {"cell": {"a": 3.84, "b": 3.852, "c": 7.503}, "sites": [["Co", "2q", 0, 0, 0.2453], ["Rh", "1b", 0.5, 0, 0], ["Rh", "1d", 0.5, 0, 0.5], ["Rh", "1e", 0, 0.5, 0], ["Pt", "1g", 0, 0.5, 0.5], ["Pt", "2t", 0.5, 0.5, 0.2478]], "relaxed_in": "r²SCAN", "starting_structure": "a calculated one from the Alexandria database"}, "ground_state": {"method": "r²SCAN", "program": "dft", "energy_above_hull_meV_per_atom": 11, "magnetic_order": "ferromagnetic"}, "notes_on_the_results": {"notes": ["By Löwdin's projections in the DFT code, Pt1's d orbitals hold 8.94 electrons, and dxy + dx²−y² − (dxz + dyz)/2 − dz² is +0.05, with z along the axis of Vzz; Pt2's d orbitals hold 8.93 electrons, and dxy + dx²−y² − (dxz + dyz)/2 − dz² is +0.05, with z along the axis of Vzz. These counts move charge from anions to cations, so they compare only between sites with like neighbours, and to about 0.03 electron. A positive imbalance makes Vzz more positive, but uneven p orbitals, which aren't counted, often outweigh it.", "The gradient at Pt1 and Pt2 is what is left of large parts that cancel.", "At Co, Rh1, Rh2 and Rh3, a coarser mesh of k-points may change the gradient by up to a quarter, or by 0.04 × 10²¹ V/m² where it is small.", "We haven't compared a gradient at Pt1 and Pt2 with measurement, so the known error doesn't cover it."]}, "run_times": {"this_property": ["r²SCAN single point with electric field gradients (8 atoms, 3,600 k-points, spin-polarised): 1.8 min on 16 vCPUs (Intel Xeon).", "r²SCAN single point with electric field gradients on a coarser k-mesh as a check (8 atoms, 1,690 k-points, spin-polarised): 54 s on 16 vCPUs (Intel Xeon).", "r²SCAN single point (8 atoms, 800 k-points, spin-polarised): 4.1 min on 16 vCPUs (AMD EPYC).", "Together these used 1.8 vCPU-hours."]}}